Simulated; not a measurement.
{"formula": "CuTe2Br", "space_group": "P2_1/c", "property": "relaxed structure and formation energy", "method": {"name": "r²SCAN+rVV10", "program": "dft", "known_error": "On layered crystals in our tests, it missed measured formation enthalpies by 0.08 eV per atom and volumes by 1.9% on average. Its competing phases and elements may have used one too. Put on one zero, their energies agreed within 0.13 meV per atom in nine of ten, but about one magnetic run in fifty ended in another state."}, "notes": ["A learned potential took the relaxation's first steps, and DFT finished it. No distortion of lower symmetry was looked for, except any that an order of spins or orbitals brings, so the crystal may be unstable against one.", "The values with spin–orbit coupling rest on a further run, with no atom moved. All the others leave it out.", "The hull is built from a list of measured and predicted phases of these elements, in the same method. Most of those were relaxed by a learned potential and then loosely by DFT, which in a few left the potential's cell as it was.", "In our tests the cohesive energies of 22 transition metals missed by 0.4 eV per atom on average, and a compound carries its elements' errors in proportion.", "A label such as Te1 counts that element's sites, in the structure's order.", "The formation energy is relative to fcc Cu, trigonal Te and solid Br₂.", "Our list of phases has no other structure of this formula, so none was compared.", "r²SCAN binds monovalent Cu in halides too weakly against divalent Cu and the metal, by 0.3 to 0.5 eV for each Cu atom in our tests against measurement. So it makes the real CuCl, CuBr and CuI unstable, and halides with less Cu too stable.", "r²SCAN+rVV10 puts Cu's and Ag's filled d levels too high, so such a compound's gap is typically 0.6 to 1.1 eV too narrow, and can close."], "values": {"formation_energy_eV_per_atom": -0.239, "energy_above_hull_meV_per_atom": 0, "cohesive_energy_eV_per_atom": 2.89, "band_gap_eV": 0.7, "gap_is_direct": false, "least_direct_gap_eV": 0.87, "density_g_per_cm3": 5.74, "volume_Å3_per_atom": 28.83, "magnetic_order": "none", "formation_energy_with_spin_orbit_eV_per_atom": -0.236, "band_gap_with_spin_orbit_eV": 0.69, "least_direct_gap_with_spin_orbit_eV": 0.85, "dimensions_of_bonding": 2, "is_polar": false, "nearest_neighbours_Å": {"Cu–Br": 2.46, "Cu–Te": 2.52}, "neighbours": {"Cu": "2 Br at 2.46 Å and 2 Te at 2.52 and 2.53 Å [CuBr₂Te₂ tetrahedron, angles 104 to 114°]", "Te1": "1 Cu at 2.52 Å and 2 Te at 2.74 and 2.84 Å", "Te2": "1 Cu at 2.53 Å and 2 Te at 2.74 and 2.84 Å", "Br": "2 Cu at 2.46 Å (106° apart)"}, "shortest_distances_of_other_pairs_Å": {"Cu–Cu": 3.93}, "lowest_mixture_of_other_formulas": [{"formula": "CuTeBr", "space_group": "Fddd", "share_of_atoms": 0.75, "formation_energy_eV_per_atom": -0.264, "structure_is_from": "the Materials Project"}, {"formula": "Te", "share_of_atoms": 0.25}], "energy_above_that_mixture_meV_per_atom": -40}, "measured": ["Measured: optical gap 1.2 eV (single crystal, 298 K, spectral reflectance).", "Measured: volume 28.44 Å³/atom (diffraction)."], "structure": {"cell": {"a": 8.346, "b": 5.024, "c": 12.31, "beta": 116.66}, "sites": [["Cu", "4e", 0.1814, 0.1487, 0.25], ["Te", "4e", 0.2727, 0.0054, 0.6396], ["Te", "4e", 0.418, 0.7009, 0.857], ["Br", "4e", 0.0907, 0.0988, 0.8841]], "relaxed_in": "r²SCAN+rVV10", "before_relaxation": {"source": "a calculated one from the Materials Project", "space_group": "P2_1/c", "cell": {"a": 8.371, "b": 5.131, "c": 12.575, "beta": 115.66}, "sites": [["Cu", "4e", 0.1804, 0.1331, 0.2498], ["Te", "4e", 0.2778, 0.0238, 0.6449], ["Te", "4e", 0.4142, 0.7095, 0.8531], ["Br", "4e", 0.0861, 0.114, 0.8795]]}}, "notes_on_the_results": {"notes": ["Through its 2 Te and 2 Br, Cu shares corners with 2 Cu (Cu–Br–Cu 106°).", "The strongest bonds, judged by their lengths, form layers, and the shortest contact between those is Te–Br at 3.44 Å.", "No moments survive from a start with parallel spins.", "The band gap is indirect, from a point near k = (0.09, 0.38, 0.06) to Γ. The least direct gap lies at a point near k = (0.42, 0, −0.47). Here k is in the reciprocal axes of the conventional cell."]}, "run_times": {"relaxation_and_ground_state": ["r²SCAN+rVV10 single point, 2 runs (16 atoms): 29 s (18 k-points, spin-polarised) and 58 s (30 k-points) on 4 vCPUs (AMD EPYC).", "r²SCAN+rVV10 single point (16 atoms, 96 k-points): 18 s on 16 vCPUs (AMD EPYC).", "r²SCAN+rVV10 relaxation, 2 runs (16 atoms): 21 s (96 k-points, 2 steps) and 27 s (48 k-points, 11 steps) on 16 vCPUs (AMD EPYC).", "r²SCAN+rVV10 single point with band energies, 3 runs (16 atoms, 48 k-points): from 12 s (bands at 37 k-points) to 25 s (bands at 117 k-points) on 16 vCPUs (AMD EPYC), summing to 55 s.", "r²SCAN+rVV10+SOC single point with band energies (16 atoms, 30 k-points, bands at 16 k-points): 29 s on 16 vCPUs (AMD EPYC).", "Together these used 46 vCPU-minutes."]}}